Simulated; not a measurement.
{"formula": "NaLiUBr6", "space_group": "P-31c", "property": "relaxed structure and formation energy", "method": {"name": "r²SCAN+U (U = 1 eV on uranium)", "program": "dft", "known_error": "On oxides and halides of Ce and uranium in our tests, it missed measured formation enthalpies by 0.04 eV per atom on average."}, "notes": ["A learned potential took the relaxation's first steps, and DFT finished it. No distortion of lower symmetry was looked for, except any that an order of spins or orbitals brings, so the crystal may be unstable against one.", "The values with spin–orbit coupling rest on a further run, with no atom moved and the spins started along c. All the others leave it out.", "The hull is built from a list of measured and predicted phases of these elements, in the same method. Most of those were relaxed by a learned potential and then loosely by DFT, which in a few left the potential's cell as it was.", "The energies of the metals with a U, and of O₂, F₂ and Cl₂, each have a shift that is fitted to measured formation enthalpies.", "The formation energy is relative to bcc Na, bcc Li, uranium's fitted energy and solid Br₂.", "Our list of phases has no other structure of this formula, so none was compared.", "The moments on uranium are the spins alone, without the orbital moment, which opposes the spin and is usually as large or larger. The real moments on uranium, and their order, may be quite different, or they may vanish.", "Uranium has no stable isotope, so this crystal is radioactive.", "The formation energy isn't corrected for spin–orbit coupling.", "In our tests on UO₂, CeO₂ and CeF₃, the gap in r²SCAN+U was about 1 to 3 eV too narrow (against the measured gaps in Chen and Kaltsoyannis, J. Phys. Chem. C 126, 11426, 2022; Lukens et al., Chemical Science, 2023; and Itoh et al., Journal of Luminescence, 2009).", "With spin–orbit coupling a gap in r²SCAN+U is usually too narrow, so it needn't be nearer the real one than the gap without.", "r²SCAN+U can choose the wrong magnetic order, or give one to a crystal that really has none."], "caution": "Some of these results are doubtful; see the notes after them.", "values": {"formation_energy_eV_per_atom": -1.694, "energy_above_hull_meV_per_atom": 4, "band_gap_eV": 1.78, "gap_is_direct": false, "least_direct_gap_eV": 1.79, "density_g_per_cm3": 4.4, "volume_Å3_per_atom": 31.33, "magnetic_order": "ferromagnetic", "kind_of_order_is_decided_in_this_method": false, "net_moment_μB_per_formula_unit": 2.0, "band_gap_with_spin_orbit_eV": 1.44, "dimensions_of_bonding": 3, "is_polar": false, "nearest_neighbours_Å": {"Li–Br": 2.77, "U–Br": 2.79, "Na–Br": 3.0}, "neighbours": {"Na": "6 Br at 3.00 Å [NaBr₆ octahedron]", "Li": "6 Br at 2.77 Å [LiBr₆ octahedron]", "U": "6 Br at 2.79 Å [UBr₆ octahedron, angles 86 to 93°]", "Br": "1 Li at 2.77 Å, 1 U at 2.79 Å and 1 Na at 3.00 Å"}, "lowest_mixture_of_other_formulas": [{"formula": "Li2UBr6", "space_group": "P-31c", "share_of_atoms": 0.5, "formation_energy_eV_per_atom": -1.682, "structure_is_from": "the Materials Project"}, {"formula": "Na2UBr6", "space_group": "P-31m", "share_of_atoms": 0.5, "formation_energy_eV_per_atom": -1.713, "structure_is_by_analogy": true}], "energy_above_that_mixture_meV_per_atom": 4}, "structure": {"cell": {"a": 7.012, "c": 13.246}, "sites": [["Na", "2b", 0, 0, 0], ["Li", "2c", "1/3", "2/3", 0.25], ["U", "2d", "2/3", "1/3", 0.25], ["Br", "12i", 0.0028, 0.3529, 0.1294]], "relaxed_in": "r²SCAN+U (U = 1 eV on uranium)", "before_relaxation": {"source": "a calculated one from the Alexandria database", "space_group": "P-31c", "cell": {"a": 7.077, "c": 13.49}, "sites": [["Na", "2b", 0, 0, 0], ["Li", "2c", "1/3", "2/3", 0.25], ["U", "2d", "2/3", "1/3", 0.25], ["Br", "12i", 0, 0.3534, 0.1317]]}}, "notes_on_the_results": {"notes": ["Through its 6 Br, Na shares corners with 6 Li and 6 U. Through its 6 Br, Li shares edges with 3 U, and corners with 6 Na. Through its 6 Br, U shares edges with 3 Li, and corners with 6 Na.", "The Na₂UBr₆ in the mixture lies 10 meV per atom below a measured form, which is in space group P-3m1 (COD 1529663).", "The magnetic order is undecided, since the lowest states are too close to rank with confidence. The spins lie 7.0 Å or more apart and hardly couple, so they would be paramagnetic at all but the lowest temperatures.", "Occupations of the f shells' natural orbitals, out of 1 for each spin, with U = 1 eV on uranium: U, majority 1.00 × 2, 0.15 × 2, 0.07, 0.04 × 2 and minority 0.09 × 3, 0.04 × 2, 0.02, 0.00. These 5f orbitals are found without spin–orbit coupling, which would mix them, so the real states are combinations of them.", "The electrons with a U may settle in several states, and this is the lowest that a search found in this cell.", "The band gap is indirect, from a point near k = (0.33, 0.33, 0.25) to M. Both edges of the gap belong to the majority spin. The least direct gap within one spin lies at a point near k = (0.38, 0.23, 0). Here k is in the reciprocal axes of the conventional cell."]}, "run_times": {"relaxation_and_ground_state": ["The learned potential PET-OMat, first guess at the structure, which DFT may not use (18 atoms): 9 s on 4 vCPUs (AMD EPYC).", "r²SCAN+U single point, 8 runs (18 atoms): from 22 s (12 k-points, light settings) to 88 s (32 k-points, spin-polarised) on 4 vCPUs (Intel Xeon), summing to 6.1 min.", "r²SCAN+U single point, 6 runs (spin-polarised): from 15 s (36 atoms, 9 k-points, light settings) to 44 s (18 atoms, 75 k-points) on 16 vCPUs, summing to 2.3 min.", "r²SCAN+U search for the lowest filling of the orbitals, 2 runs (18 atoms, 2×2×2 k-mesh, spin-polarised, light settings): 32 to 33 s each on 4 vCPUs (Intel Xeon).", "r²SCAN+U relaxation (18 atoms, 32 k-points, spin-polarised, 6 steps): 78 s on 16 vCPUs (Intel Xeon).", "r²SCAN+U single point with band energies, 3 runs (18 atoms, spin-polarised): from 23 s (12 k-points, bands at 13 k-points) to 43 s (75 k-points, bands at 19 k-points) on 16 vCPUs (Intel Xeon), summing to 1.8 min.", "r²SCAN+U+SOC single point with band energies, 2 runs (18 atoms, 12 k-points): 81 s (bands at 13 k-points) and 6.0 min (with a search for the band edges over many further k-points) on 16 vCPUs.", "Together these used 3.9 vCPU-hours."]}}